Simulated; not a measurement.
{"formula": "Y2NiRh3Ge4", "space_group": "P-4m2", "property": "Bader charges", "method": {"name": "r²SCAN, with Bader's analysis of the density", "program": "our DFT code", "known_error": "In our tests on over 100 crystals, our DFT code's and VASP's mean charges of an element differed by 0.01 e in the median, and by about 0.3 e at most, in perchlorates, where our DFT code's match a calculation with all the electrons."}, "notes": ["Sites are numbered by element in the order of the structure's list, and are given only where an element's atoms differ by 0.05 e or more.", "A Bader charge is not an oxidation state: in a salt it's usually smaller, and in an alloy it also counts how the atoms share the space.", "Our own script averages the atoms' charges, and gives any maximum of the density on a bond between two like atoms of a non-metal or metalloid to those atoms.", "Electrons between the atoms, as in an electride, count as an atom's unless the density has a maximum there.", "The remaining notes are on the crystal's structure and ground state.", "r²SCAN can give a metal moments that are too large, or that the real one lacks, and can choose the wrong order."], "caution": "The crystal's structure or ground state is in some doubt; see the notes after the results.", "values": {"mean_charges_e": {"Y": 1.76, "Ni": -0.21, "Rh": -0.74, "Ge": -0.28}, "charges_of_unlike_sites_e": {"Rh1": -0.83, "Rh2": -0.69, "Rh3": -0.69, "Ge1": -0.18, "Ge2": -0.38}, "mean_basin_volumes_Å3": {"Y": 15.4, "Ni": 13.9, "Rh": 18.8, "Ge": 17.4}}, "structure": {"cell": {"a": 4.089, "c": 10.219}, "sites": [["Y", "2g", 0, 0.5, 0.2464], ["Ni", "1a", 0, 0, 0], ["Rh", "1b", 0.5, 0.5, 0], ["Rh", "1c", 0.5, 0.5, 0.5], ["Rh", "1d", 0, 0, 0.5], ["Ge", "2g", 0, 0.5, 0.63], ["Ge", "2g", 0, 0.5, 0.8752]], "relaxed_in": "r²SCAN", "starting_structure": "a calculated one, made by putting other elements into a structure from the Materials Project or the Crystallography Open Database and relaxing it with the learned potential PET-OMat"}, "ground_state": {"method": "r²SCAN", "program": "our DFT code", "energy_above_hull_meV_per_atom": 19, "magnetic_order": "ferromagnetic", "kind_of_order_is_decided_in_this_method": false}, "notes_on_the_results": {"notes": ["The remaining notes are on the crystal's structure and ground state.", "The magnetic order is undecided, since the lowest states are too close to rank with confidence."]}, "run_times": {"this_property": ["Our DFT code, r²SCAN single point with Bader charges (10 atoms, 576 k-points, spin-polarised): 64 s on 16 vCPUs (AMD EPYC)."]}}